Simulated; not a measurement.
{"formula": "SrYCuTe3", "space_group": "Cmcm", "property": "dielectric response", "method": {"name": "r²SCAN perturbation theory for the field, and r²SCAN+rVV10 finite displacements for the vibrations, at 0 K", "program": "dft", "known_error": "In our tests against measurements, in r²SCAN, electronic permittivities over 5, in transition metals' compounds, were typically 16% too high (12 crystals), and static ones under 20 in those compounds were 13% off (10, mostly measured at room temperature)."}, "notes": ["In our tests on crystals that have gaps under 1.5 eV and no Pb or Bi, the electronic permittivity was up to 40% off.", "Our six compounds of Cu had electronic permittivities 15 to 38% too high.", "The indices and the reflectance, at normal incidence, hold well below the gap and above the vibrations, and the polarisability is by Clausius and Mossotti's relation. A single permittivity is a mean over directions, and the single index and the reflectance follow from the mean electronic permittivity. The principal indices are listed lowest first, and the birefringence is their spread.", "Tensors have x along a and y in the plane of a and b, and a Born tensor is that of the atom at its site's listed position, with a row for each direction of the field. An element's sites are numbered in the structure's order.", "The listed frequencies are harmonic, at Γ and transverse, with each degenerate set given once. Stability away from Γ wasn't calculated.", "The values leave out spin–orbit coupling.", "The remaining notes are on the crystal's structure and ground state.", "r²SCAN+rVV10 puts Cu's and Ag's filled d levels too high, so such a compound's gap is typically 0.6 to 1.1 eV too narrow, and can close.", "With spin–orbit coupling a gap in r²SCAN+rVV10 is usually too narrow, so it needn't be nearer the real one than the gap without."], "caution": "Some of these results are doubtful; see the notes after them.", "values": {"static_permittivity": 16.3, "electronic_permittivity": 8.23, "ionic_permittivity": 8.04, "refractive_index": 2.87, "principal_refractive_indices": [2.752, 2.923, 2.926], "birefringence": 0.174, "reflectance_below_the_gap": 0.233, "electronic_polarisability_Å3_per_formula_unit": 29.7, "static_permittivity_tensor": [[15.7, 0, 0], [0, 13.9, 0], [0, 0, 19.2]], "electronic_permittivity_tensor": [[8.54, 0, 0], [0, 7.57, 0], [0, 0, 8.56]], "born_charges_e": [{"site": "Sr", "mean": 2.9, "tensor": [[2.65, 0, 0], [0, 3.42, 0], [0, 0, 2.62]]}, {"site": "Y", "mean": 3.77, "tensor": [[4.41, 0, 0], [0, 2.39, 0.38], [0, 0.35, 4.5]]}, {"site": "Cu", "mean": 0.5, "tensor": [[0.56, 0, 0], [0, 0.48, 0], [0, 0, 0.47]]}, {"site": "Te1", "mean": -2.38, "tensor": [[-1.97, 0, 0], [0, -1.99, 0], [0, 0, -3.16]]}, {"site": "Te2", "mean": -2.39, "tensor": [[-2.83, 0, 0], [0, -2.15, 0.29], [0, 0.42, -2.21]]}], "infrared_active_frequencies_cm-1": [35, 55, 61, 75, 97, 98, 102, 123, 127, 134, 134, 137, 161, 171, 173, 181], "permittivity_that_each_adds": [0.83, 0.11, 0.45, 0.51, 0.79, 0.73, 0.03, 0.45, 0.01, 0.61, 0.12, 2.23, 0.86, 0.0, 0.05, 0.25], "other_optical_frequencies_cm-1": [48, 50, 54, 59, 78, 82, 85, 101, 117, 120, 129, 129, 131, 132, 140, 144, 145], "highest_polar_longitudinal_frequency_cm-1": 195}, "structure": {"cell": {"a": 4.326, "b": 14.418, "c": 11.304}, "sites": [["Sr", "4c", 0, 0.2458, 0.25], ["Y", "4a", 0, 0, 0], ["Cu", "4c", 0, 0.5297, 0.25], ["Te", "4c", 0, 0.9214, 0.25], ["Te", "8f", 0, 0.3587, 0.5659]], "relaxed_in": "r²SCAN+rVV10", "starting_structure": "a calculated one, made by putting other elements into a structure from the Materials Project or the Crystallography Open Database and relaxing it with the learned potential PET-OMat"}, "ground_state": {"method": "r²SCAN+rVV10", "program": "dft", "energy_above_hull_meV_per_atom": 0, "magnetic_order": "none"}, "notes_on_the_results": {"notes": ["The least direct gap is only 1.12 eV in r²SCAN+rVV10, whose gaps are usually too narrow, so the electronic permittivity and the figures that grow with it may be too large. In our tests r²SCAN's ε∞ was 7% above measurement in GaAs, but 29% in Cu₂O, whose band edge has d states.", "Of the 8.04 that the ions add to the mean permittivity, 2.23 comes from the vibration at 137 cm⁻¹ (kinetic energy 46% Y, 36% Te and 12% Sr), 0.86 from that at 161 cm⁻¹ (53% Y and 45% Te) and 0.83 from that at 35 cm⁻¹ (52% Te, 25% Sr and 21% Y). The polar vibrations' mean frequency, weighted by what each adds and taken over inverse squares, is 78 cm⁻¹.", "The lowest optical vibration's kinetic energy is 52% Te, 25% Sr and 21% Y, and the highest one's 73% Y and 24% Te.", "The structure's symmetry forbids piezoelectricity."]}, "run_times": {"this_property": ["r²SCAN+rVV10 finite-difference Γ-point phonons with their ground state (12 atoms, 80 k-points): 96 s on 16 vCPUs (AMD EPYC).", "r²SCAN DFPT permittivity and Born charges with their ground state (12 atoms, 80 k-points, 240-point k-mesh for the density and further k-points of its own for the field's response): 2.4 min on 16 vCPUs (AMD EPYC).", "Together these used 63 vCPU-minutes."]}}